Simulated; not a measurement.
{"material": "amorphous Al₁O₁.₂₉N₀.₁₄ on 3C-SiC", "family": "amorphous insulators on silicon, germanium and other cubic channels", "design": {"channel": "3C-SiC", "host": "Al", "guest": null, "share": 0.2, "nitrogen": 0.1}, "what": "one periodic stack of amorphous Al₁O₁.₂₉N₀.₁₄ and 3C-SiC(001), with two interfaces", "formula": "Al42C60N8O71Si70", "method": "A stack is periodic, with two abrupt interfaces on 3C-SiC(001), and has no native oxide, interlayer, hydrogen or fixed charge. Both of the channel's faces end in Si. The insulator has just enough extra anions to take the electrons of the faces' cut bonds. The insulator was melted and quenched between the faces by the learned potential PET-MAD, with every mass set to 25 u, under restraints that keep the channel whole, its back bonds free of anions, the anions apart and the film unpolarised. Then r²SCAN relaxed it for up to about eight steps at one k-point, with the channel's inner planes held, and lined up the two sides by the potentials at their atoms. The insulator's edges are medians over 6 cells of the glass alone, which PET-MAD quenched and r²SCAN relaxed. They are from PBE0 with 1/ε∞ of exact exchange, in one snapshot of PET-MAD's zero-point and 300 K vibrations. The channel's edges are HSE06's at r²SCAN's lattice, with the valence edge raised as spin–orbit coupling raises r²SCAN's. The code is our DFT code, but for the channel's lattice and spin–orbit shift and the glass's ε∞, which are VASP's.", "check_against_measurements": {"summary": "This method failed its check, against internal photoemission from one group on 12 channels and photoemission from seven groups on silicon. Between channels, a change in the insulator's conduction edge over the channel's valence edge was 0.68 eV off (root mean square), where 0.5 was allowed and predicting no change gives 0.70. A change of insulator was 0.69 eV off for electrons, against 0.64, and 0.87 for holes, against 0.92. Without silica, both were about twice as far off as predicting no change. Against internal photoemission, the conduction edges of insulators other than silica lay 0.5 eV too low on silicon, on average, and 0.5 eV too high on germanium. Barriers for holes were 0.7 eV too high on average, and Al₂O₃'s and HfO₂'s on silicon 0.9 to 2.3 eV too high. Nine of the alloy channels weren't compared, SiGe among them. The channel's gap, which the barrier for electrons subtracts, is unchecked, as are the density, the permittivity and the bonds.", "properties": {}}, "caveats": ["The potential feels no long-range field, and it sets where the ions near the interface end up, and so the interface's dipole. Melting eight pairs again in r²SCAN moved their mean barriers by up to 0.7 eV, and the standard errors leave that out.", "A stack has a gap if r²SCAN gives it over 0.3 eV at its one k-point. The others are averaged in, and the mean is unsound if they are the majority.", "By our own rule, a cell is partly crystallised if its cations' strongest Bragg peak is over half a perfect crystal's. Glassy ones have 0.15 to 0.4 of it, and some lie between.", "The hybrid's gaps of these glasses can miss those of real films by about 2 eV either way. Silica's is 9.9 eV against a measured 8.9 (Afanas'ev and Stesmans, 2000)."], "this_stack": {"electron_barrier_ev": 1.705, "hole_barrier_ev": 2.55, "r2scan_gap_at_one_k_point_ev": 2.396}, "mean_of_all_stacks": {"electron_barrier_ev": 2.34, "hole_barrier_ev": 1.918, "percent_with_a_gap": 100.0}, "partly_crystallised": false, "strongest_bragg_peak_of_the_cations": 0.324, "mean_atom_of_the_channel_faces": {"bonds_to_insulator_anions": 2.0, "bonds_to_insulator_cations": 0.05, "bonds_along_the_face": 0.0, "share_with_under_four_bonds": 0.0}, "largest_force_left_ev_angstrom": 0.069, "quench_ps": 13.8, "structure_from_learned_potential": {"lattice_angstrom": [[8.708, 4.354, 0.0], [-4.354, 8.708, 0.0], [0.0, 0.0, 29.613]], "sites_fractional": [["Si", 0.0319, 0.0094, 0.4441], ["Si", 0.3141, 0.1092, 0.4395], ["Si", 0.2331, 0.4055, 0.4419], ["Si", 0.5161, 0.51, 0.4383], ["Si", 0.3761, 0.7988, 0.4372], ["Si", 0.6633, 0.8892, 0.4414], ["Si", 0.5883, 0.2006, 0.4393], ["Si", 0.8738, 0.2977, 0.4474], ["Si", 0.8027, 0.6025, 0.4409], ["Si", 0.0909, 0.7027, 0.4408], ["C", 0.2584, 0.2566, 0.4033], ["C", 0.3476, 0.9536, 0.4023], ["C", 0.4478, 0.6531, 0.403], ["C", 0.5511, 0.354, 0.403], ["C", 0.644, 0.0462, 0.4053], ["C", 0.7436, 0.7528, 0.4053], ["C", 0.8498, 0.4487, 0.4063], ["C", 0.9519, 0.1541, 0.4095], ["C", 0.0516, 0.8551, 0.4042], ["C", 0.1506, 0.5477, 0.4072], ["Si", 0.1005, 0.2041, 0.3692], ["Si", 0.1982, 0.9017, 0.3665], ["Si", 0.298, 0.5991, 0.3672], ["Si", 0.4033, 0.3027, 0.3661], ["Si", 0.4981, 0.9988, 0.3664], ["Si", 0.5983, 0.7012, 0.3665], ["Si", 0.7027, 0.4006, 0.3673], ["Si", 0.8018, 0.0984, 0.3698], ["Si", 0.8989, 0.8039, 0.3686], ["Si", 0.0003, 0.4967, 0.3691], ["C", 0.15, 0.05, 0.3308], ["C", 0.45, 0.15, 0.3308], ["C", 0.35, 0.45, 0.3308], ["C", 0.65, 0.55, 0.3308], ["C", 0.55, 0.85, 0.3308], ["C", 0.85, 0.95, 0.3308], ["C", 0.75, 0.25, 0.3308], ["C", 0.05, 0.35, 0.3308], ["C", 0.95, 0.65, 0.3308], ["C", 0.25, 0.75, 0.3308], ["Si", 0.0, 0.0, 0.2941], ["Si", 0.3, 0.1, 0.2941], ["Si", 0.2, 0.4, 0.2941], ["Si", 0.5, 0.5, 0.2941], ["Si", 0.4, 0.8, 0.2941], ["Si", 0.7, 0.9, 0.2941], ["Si", 0.6, 0.2, 0.2941], ["Si", 0.9, 0.3, 0.2941], ["Si", 0.8, 0.6, 0.2941], ["Si", 0.1, 0.7, 0.2941], ["C", 0.25, 0.25, 0.2573], ["C", 0.35, 0.95, 0.2573], ["C", 0.45, 0.65, 0.2573], ["C", 0.55, 0.35, 0.2573], ["C", 0.65, 0.05, 0.2573], ["C", 0.75, 0.75, 0.2573], ["C", 0.85, 0.45, 0.2573], ["C", 0.95, 0.15, 0.2573], ["C", 0.05, 0.85, 0.2573], ["C", 0.15, 0.55, 0.2573], ["Si", 0.1, 0.2, 0.2205], ["Si", 0.2, 0.9, 0.2205], ["Si", 0.3, 0.6, 0.2205], ["Si", 0.4, 0.3, 0.2205], ["Si", 0.5, 1.0, 0.2205], ["Si", 0.6, 0.7, 0.2205], ["Si", 0.7, 0.4, 0.2205], ["Si", 0.8, 0.1, 0.2205], ["Si", 0.9, 0.8, 0.2205], ["Si", 1.0, 0.5, 0.2205], ["C", 0.15, 0.05, 0.1838], ["C", 0.45, 0.15, 0.1838], ["C", 0.35, 0.45, 0.1838], ["C", 0.65, 0.55, 0.1838], ["C", 0.55, 0.85, 0.1838], ["C", 0.85, 0.95, 0.1838], ["C", 0.75, 0.25, 0.1838], ["C", 0.05, 0.35, 0.1838], ["C", 0.95, 0.65, 0.1838], ["C", 0.25, 0.75, 0.1838], ["Si", 0.0, 0.0, 0.147], ["Si", 0.3, 0.1, 0.147], ["Si", 0.2, 0.4, 0.147], ["Si", 0.5, 0.5, 0.147], ["Si", 0.4, 0.8, 0.147], ["Si", 0.7, 0.9, 0.147], ["Si", 0.6, 0.2, 0.147], ["Si", 0.9, 0.3, 0.147], ["Si", 0.8, 0.6, 0.147], ["Si", 0.1, 0.7, 0.147], ["C", 0.25, 0.25, 0.1103], ["C", 0.35, 0.95, 0.1103], ["C", 0.45, 0.65, 0.1103], ["C", 0.55, 0.35, 0.1103], ["C", 0.65, 0.05, 0.1103], ["C", 0.75, 0.75, 0.1103], ["C", 0.85, 0.45, 0.1103], ["C", 0.95, 0.15, 0.1103], ["C", 0.05, 0.85, 0.1103], ["C", 0.15, 0.55, 0.1103], ["Si", 0.1011, 0.1997, 0.0741], ["Si", 0.1994, 0.8999, 0.0752], ["Si", 0.2994, 0.601, 0.0727], ["Si", 0.4016, 0.3041, 0.072], ["Si", 0.498, 0.003, 0.0752], ["Si", 0.5968, 0.6998, 0.0732], ["Si", 0.7012, 0.4005, 0.0701], ["Si", 0.8025, 0.0992, 0.0747], ["Si", 0.901, 0.7933, 0.0752], ["Si", 0.998, 0.4957, 0.0719], ["C", 0.1532, 0.0479, 0.0385], ["C", 0.4507, 0.1502, 0.0372], ["C", 0.3514, 0.4559, 0.0329], ["C", 0.6446, 0.5546, 0.0317], ["C", 0.5432, 0.8538, 0.0393], ["C", 0.8495, 0.942, 0.0415], ["C", 0.7607, 0.2456, 0.0344], ["C", 0.0521, 0.3444, 0.0349], ["C", 0.9468, 0.6471, 0.0347], ["C", 0.2425, 0.7541, 0.0369], ["Si", 0.0028, 0.9808, 0.0081], ["Si", 0.2996, 0.1053, 0.9998], ["Si", 0.201, 0.3967, 0.9983], ["Si", 0.4897, 0.5289, 0.9913], ["Si", 0.3885, 0.827, 0.0026], ["Si", 0.6969, 0.8998, 0.0055], ["Si", 0.6104, 0.1768, 0.0026], ["Si", 0.9223, 0.2614, 0.9946], ["Si", 0.7882, 0.6254, 0.9959], ["Si", 0.0992, 0.6936, 0.9993], ["O", 0.7209, 0.8984, 0.4936], ["O", 0.655, 0.5559, 0.4667], ["O", 0.06, 0.65, 0.6244], ["Al", 0.1894, 0.0444, 0.751], ["O", 0.37, 0.0421, 0.7678], ["N", 0.0567, 0.9566, 0.7801], ["Al", 0.283, 0.4299, 0.5325], ["Al", 0.744, 0.7601, 0.7533], ["O", 0.6538, 0.0345, 0.9773], ["Al", 0.4527, 0.1654, 0.5371], ["Al", 0.9919, 0.285, 0.6953], ["N", 0.7385, 0.7745, 0.9696], ["Al", 0.4347, 0.1413, 0.8359], ["Al", 0.737, 0.1821, 0.5904], ["N", 0.4817, 0.4917, 0.9353], ["O", 0.4248, 0.7843, 0.7169], ["O", 0.6896, 0.8313, 0.6934], ["Al", 0.9802, 0.9092, 0.9106], ["Al", 0.2459, 0.4682, 0.7033], ["Al", 0.4994, 0.9407, 0.7358], ["N", 0.4501, 0.1629, 0.4729], ["O", 0.8212, 0.3226, 0.6804], ["O", 0.2308, 0.9857, 0.6938], ["Al", 0.9794, 0.4865, 0.9295], ["O", 0.6002, 0.7847, 0.875], ["Al", 0.2528, 0.1475, 0.6644], ["O", 0.9339, 0.3468, 0.4946], ["N", 0.9399, 0.6699, 0.4709], ["O", 0.5604, 0.7832, 0.5637], ["Al", 0.4018, 0.4166, 0.8306], ["O", 0.3433, 0.5198, 0.748], ["Al", 0.4525, 0.6521, 0.7636], ["O", 0.452, 0.2876, 0.8716], ["Al", 0.2521, 0.6904, 0.8412], ["O", 0.1688, 0.6812, 0.7001], ["O", 0.3911, 0.9898, 0.5397], ["O", 0.8421, 0.7467, 0.8042], ["O", 0.124, 0.9383, 0.5873], ["O", 0.9492, 0.1013, 0.9761], ["O", 0.2513, 0.2501, 0.9739], ["O", 0.2936, 0.5249, 0.8624], ["O", 0.3803, 0.4739, 0.4697], ["O", 0.5868, 0.2754, 0.9624], ["O", 0.919, 0.1532, 0.5723], ["O", 0.7257, 0.24, 0.4666], ["Al", 0.9283, 0.6407, 0.8432], ["Al", 0.2799, 0.8086, 0.6825], ["Al", 0.5667, 0.9225, 0.5302], ["O", 0.8141, 0.0733, 0.726], ["O", 0.9146, 0.742, 0.8936], ["O", 0.5332, 0.5175, 0.8066], ["Al", 0.9549, 0.3284, 0.552], ["O", 0.2684, 0.7544, 0.8977], ["Al", 0.3044, 0.956, 0.5901], ["O", 0.3146, 0.585, 0.5664], ["O", 0.8143, 0.4511, 0.7957], ["O", 0.9623, 0.3199, 0.9458], ["O", 0.9466, 0.9191, 0.6452], ["O", 0.7401, 0.0895, 0.6421], ["O", 0.1852, 0.3516, 0.4903], ["O", 0.8185, 0.5872, 0.6603], ["Al", 0.7371, 0.8054, 0.9086], ["Al", 0.5711, 0.3471, 0.9111], ["O", 0.6016, 0.0629, 0.8327], ["O", 0.8803, 0.7783, 0.5629], ["Al", 0.0013, 0.8037, 0.6015], ["O", 0.3843, 0.7573, 0.8088], ["O", 0.4142, 0.332, 0.5612], ["O", 0.6378, 0.6115, 0.735], ["O", 0.7247, 0.2888, 0.8803], ["Al", 0.8523, 0.3503, 0.8417], ["O", 0.8134, 0.978, 0.8976], ["Al", 0.6769, 0.2043, 0.6896], ["O", 0.0628, 0.4508, 0.6966], ["Al", 0.4557, 0.6842, 0.5945], ["O", 0.5983, 0.2995, 0.6375], ["N", 0.3416, 0.9625, 0.9678], ["O", 0.239, 0.7508, 0.4663], ["Al", 0.0093, 0.7849, 0.775], ["N", 0.5588, 0.565, 0.6308], ["O", 0.5093, 0.8484, 0.4673], ["Al", 0.5183, 0.8777, 0.834], ["O", 0.5335, 0.092, 0.706], ["O", 0.3437, 0.8066, 0.625], ["O", 0.1137, 0.4077, 0.5694], ["O", 0.9166, 0.732, 0.7262], ["O", 0.8244, 0.5328, 0.9533], ["Al", 0.6551, 0.6608, 0.6738], ["O", 0.42, 0.6871, 0.9743], ["Al", 0.9947, 0.6224, 0.6837], ["Al", 0.9345, 0.0949, 0.7716], ["O", 0.6007, 0.3142, 0.7367], ["O", 0.3812, 0.9874, 0.8616], ["O", 0.8753, 0.175, 0.8225], ["O", 0.6189, 0.1042, 0.5526], ["O", 0.0763, 0.1868, 0.6515], ["O", 0.7987, 0.3665, 0.584], ["Al", 0.1797, 0.5333, 0.6052], ["O", 0.1203, 0.9975, 0.8972], ["O", 0.2956, 0.4578, 0.6441], ["O", 0.6036, 0.8578, 0.7771], ["O", 0.063, 0.1965, 0.7431], ["N", 0.1487, 0.5491, 0.9618], ["Al", 0.8823, 0.8177, 0.508], ["O", 0.1774, 0.0636, 0.4658], ["O", 0.0409, 0.8448, 0.9726], ["O", 0.3358, 0.1146, 0.6152], ["O", 0.3757, 0.2708, 0.7959], ["O", 0.0901, 0.6773, 0.8159], ["O", 0.9544, 0.478, 0.8698], ["Al", 0.0129, 0.0647, 0.6126], ["Al", 0.7487, 0.1103, 0.8625], ["Al", 0.7399, 0.437, 0.6354], ["O", 0.9635, 0.9629, 0.4897], ["Al", 0.4587, 0.4031, 0.6193], ["O", 0.3058, 0.2724, 0.704], ["Al", 0.8037, 0.9626, 0.6777], ["Al", 0.4393, 0.2209, 0.7416], ["Al", 0.2816, 0.9362, 0.908], ["Al", 0.3314, 0.5946, 0.921], ["Al", 0.6576, 0.4546, 0.7685]]}, "structure_after_r2scan": {"lattice_angstrom": [[8.708, 4.354, 0.0], [-4.354, 8.708, 0.0], [0.0, 0.0, 29.613]], "sites_fractional": [["Si", 0.0305, 0.0077, 0.444], ["Si", 0.3136, 0.1078, 0.4397], ["Si", 0.2325, 0.4049, 0.4421], ["Si", 0.5163, 0.5092, 0.4384], ["Si", 0.3779, 0.798, 0.4372], ["Si", 0.6666, 0.8871, 0.4421], ["Si", 0.5881, 0.1993, 0.4399], ["Si", 0.8747, 0.2965, 0.4471], ["Si", 0.8038, 0.601, 0.4407], ["Si", 0.0926, 0.7015, 0.4406], ["C", 0.2585, 0.256, 0.4036], ["C", 0.348, 0.9526, 0.4025], ["C", 0.4486, 0.6523, 0.4031], ["C", 0.5507, 0.353, 0.4033], ["C", 0.6448, 0.0448, 0.406], ["C", 0.7447, 0.7522, 0.4053], ["C", 0.8501, 0.4474, 0.4062], ["C", 0.9516, 0.1529, 0.4095], ["C", 0.0522, 0.8543, 0.4042], ["C", 0.1517, 0.5465, 0.407], ["Si", 0.1006, 0.2034, 0.3693], ["Si", 0.1984, 0.9017, 0.3667], ["Si", 0.2988, 0.5988, 0.3673], ["Si", 0.4031, 0.3026, 0.3663], ["Si", 0.4988, 0.9982, 0.3668], ["Si", 0.5989, 0.7013, 0.3666], ["Si", 0.7024, 0.4, 0.3675], ["Si", 0.8014, 0.0982, 0.37], ["Si", 0.8994, 0.8037, 0.3686], ["Si", 0.0005, 0.4964, 0.3691], ["C", 0.15, 0.05, 0.3308], ["C", 0.45, 0.15, 0.3308], ["C", 0.35, 0.45, 0.3308], ["C", 0.65, 0.55, 0.3308], ["C", 0.55, 0.85, 0.3308], ["C", 0.85, 0.95, 0.3308], ["C", 0.75, 0.25, 0.3308], ["C", 0.05, 0.35, 0.3308], ["C", 0.95, 0.65, 0.3308], ["C", 0.25, 0.75, 0.3308], ["Si", 0.0, 0.0, 0.2941], ["Si", 0.3, 0.1, 0.2941], ["Si", 0.2, 0.4, 0.2941], ["Si", 0.5, 0.5, 0.2941], ["Si", 0.4, 0.8, 0.2941], ["Si", 0.7, 0.9, 0.2941], ["Si", 0.6, 0.2, 0.2941], ["Si", 0.9, 0.3, 0.2941], ["Si", 0.8, 0.6, 0.2941], ["Si", 0.1, 0.7, 0.2941], ["C", 0.25, 0.25, 0.2573], ["C", 0.35, 0.95, 0.2573], ["C", 0.45, 0.65, 0.2573], ["C", 0.55, 0.35, 0.2573], ["C", 0.65, 0.05, 0.2573], ["C", 0.75, 0.75, 0.2573], ["C", 0.85, 0.45, 0.2573], ["C", 0.95, 0.15, 0.2573], ["C", 0.05, 0.85, 0.2573], ["C", 0.15, 0.55, 0.2573], ["Si", 0.1, 0.2, 0.2205], ["Si", 0.2, 0.9, 0.2205], ["Si", 0.3, 0.6, 0.2205], ["Si", 0.4, 0.3, 0.2205], ["Si", 0.5, 1.0, 0.2205], ["Si", 0.6, 0.7, 0.2205], ["Si", 0.7, 0.4, 0.2205], ["Si", 0.8, 0.1, 0.2205], ["Si", 0.9, 0.8, 0.2205], ["Si", 1.0, 0.5, 0.2205], ["C", 0.15, 0.05, 0.1838], ["C", 0.45, 0.15, 0.1838], ["C", 0.35, 0.45, 0.1838], ["C", 0.65, 0.55, 0.1838], ["C", 0.55, 0.85, 0.1838], ["C", 0.85, 0.95, 0.1838], ["C", 0.75, 0.25, 0.1838], ["C", 0.05, 0.35, 0.1838], ["C", 0.95, 0.65, 0.1838], ["C", 0.25, 0.75, 0.1838], ["Si", 0.0, 0.0, 0.147], ["Si", 0.3, 0.1, 0.147], ["Si", 0.2, 0.4, 0.147], ["Si", 0.5, 0.5, 0.147], ["Si", 0.4, 0.8, 0.147], ["Si", 0.7, 0.9, 0.147], ["Si", 0.6, 0.2, 0.147], ["Si", 0.9, 0.3, 0.147], ["Si", 0.8, 0.6, 0.147], ["Si", 0.1, 0.7, 0.147], ["C", 0.25, 0.25, 0.1103], ["C", 0.35, 0.95, 0.1103], ["C", 0.45, 0.65, 0.1103], ["C", 0.55, 0.35, 0.1103], ["C", 0.65, 0.05, 0.1103], ["C", 0.75, 0.75, 0.1103], ["C", 0.85, 0.45, 0.1103], ["C", 0.95, 0.15, 0.1103], ["C", 0.05, 0.85, 0.1103], ["C", 0.15, 0.55, 0.1103], ["Si", 0.1014, 0.1992, 0.0739], ["Si", 0.1997, 0.8993, 0.075], ["Si", 0.3, 0.6005, 0.0725], ["Si", 0.4018, 0.3031, 0.0718], ["Si", 0.4988, 0.0022, 0.0746], ["Si", 0.5972, 0.6991, 0.0728], ["Si", 0.7015, 0.3997, 0.0701], ["Si", 0.8028, 0.0985, 0.0745], ["Si", 0.9008, 0.7932, 0.075], ["Si", 0.9981, 0.4955, 0.0719], ["C", 0.1539, 0.0474, 0.0384], ["C", 0.4516, 0.15, 0.0366], ["C", 0.352, 0.455, 0.0328], ["C", 0.6456, 0.5535, 0.0315], ["C", 0.5444, 0.8526, 0.0388], ["C", 0.8492, 0.9414, 0.0413], ["C", 0.7611, 0.2449, 0.0346], ["C", 0.052, 0.3441, 0.0349], ["C", 0.9474, 0.6464, 0.0345], ["C", 0.2436, 0.7533, 0.0368], ["Si", 0.0028, 0.9815, 0.0084], ["Si", 0.3004, 0.1028, 0.9994], ["Si", 0.2012, 0.3951, 0.9983], ["Si", 0.4912, 0.5266, 0.9911], ["Si", 0.3902, 0.8242, 0.0021], ["Si", 0.6978, 0.8984, 0.0045], ["Si", 0.612, 0.1771, 0.0023], ["Si", 0.922, 0.2617, 0.9946], ["Si", 0.7893, 0.6237, 0.9954], ["Si", 0.1, 0.6927, 0.9995], ["O", 0.7232, 0.8875, 0.4949], ["O", 0.6557, 0.5554, 0.4663], ["O", 0.0796, 0.6448, 0.6301], ["Al", 0.1986, 0.0403, 0.7491], ["O", 0.383, 0.0228, 0.7621], ["N", 0.0639, 0.9462, 0.776], ["Al", 0.2898, 0.4265, 0.5318], ["Al", 0.7483, 0.7276, 0.7652], ["O", 0.6541, 0.0343, 0.9771], ["Al", 0.4516, 0.1548, 0.5375], ["Al", 0.9903, 0.2813, 0.6964], ["N", 0.7418, 0.7729, 0.969], ["Al", 0.4451, 0.1333, 0.8376], ["Al", 0.7372, 0.1827, 0.5893], ["N", 0.4834, 0.4884, 0.9348], ["O", 0.4242, 0.7675, 0.7153], ["O", 0.6736, 0.8317, 0.6893], ["Al", 0.9877, 0.9063, 0.9123], ["Al", 0.2556, 0.423, 0.7039], ["Al", 0.5241, 0.9172, 0.7287], ["N", 0.45, 0.159, 0.4733], ["O", 0.8221, 0.3256, 0.6804], ["O", 0.2312, 0.9801, 0.6912], ["Al", 0.9789, 0.4846, 0.9284], ["O", 0.5954, 0.7864, 0.8777], ["Al", 0.247, 0.1364, 0.6611], ["O", 0.9364, 0.3442, 0.4942], ["N", 0.9422, 0.6671, 0.4702], ["O", 0.5651, 0.7743, 0.5652], ["Al", 0.4012, 0.4025, 0.83], ["O", 0.3317, 0.5136, 0.7453], ["Al", 0.4506, 0.6359, 0.7617], ["O", 0.4544, 0.2803, 0.8725], ["Al", 0.259, 0.6827, 0.8401], ["O", 0.1441, 0.7152, 0.7105], ["O", 0.391, 0.9778, 0.5399], ["O", 0.8058, 0.6959, 0.8178], ["O", 0.1193, 0.9374, 0.5914], ["O", 0.9496, 0.1013, 0.9762], ["O", 0.2518, 0.2485, 0.9741], ["O", 0.2952, 0.5159, 0.861], ["O", 0.3816, 0.4733, 0.4706], ["O", 0.5972, 0.2768, 0.9618], ["O", 0.9192, 0.1474, 0.5701], ["O", 0.7261, 0.2401, 0.4666], ["Al", 0.9465, 0.6419, 0.8452], ["Al", 0.2774, 0.8048, 0.683], ["Al", 0.5678, 0.9123, 0.5308], ["O", 0.8193, 0.0711, 0.7255], ["O", 0.932, 0.736, 0.8965], ["O", 0.5298, 0.4995, 0.8034], ["Al", 0.9596, 0.3214, 0.5512], ["O", 0.2714, 0.7475, 0.8963], ["Al", 0.3006, 0.9489, 0.59], ["O", 0.3203, 0.5748, 0.5689], ["O", 0.815, 0.4114, 0.7879], ["O", 0.9636, 0.319, 0.9457], ["O", 0.9441, 0.8978, 0.6485], ["O", 0.7719, 0.0875, 0.6404], ["O", 0.186, 0.3526, 0.4908], ["O", 0.8243, 0.5873, 0.66], ["Al", 0.7434, 0.7962, 0.9069], ["Al", 0.5768, 0.3459, 0.9104], ["O", 0.6093, 0.0548, 0.833], ["O", 0.8974, 0.7631, 0.5631], ["Al", 0.0095, 0.7924, 0.6044], ["O", 0.3924, 0.7447, 0.8072], ["O", 0.4185, 0.3246, 0.5604], ["O", 0.6374, 0.6004, 0.735], ["O", 0.7282, 0.2843, 0.8782], ["Al", 0.8578, 0.3422, 0.839], ["O", 0.8207, 0.9689, 0.897], ["Al", 0.6857, 0.1985, 0.6879], ["O", 0.0729, 0.446, 0.6964], ["Al", 0.4604, 0.6759, 0.5963], ["O", 0.6085, 0.2845, 0.633], ["N", 0.343, 0.9596, 0.9674], ["O", 0.2408, 0.7492, 0.4661], ["Al", 0.058, 0.7714, 0.7616], ["N", 0.5659, 0.5525, 0.6317], ["O", 0.5111, 0.847, 0.4677], ["Al", 0.5239, 0.8695, 0.8323], ["O", 0.549, 0.0766, 0.7016], ["O", 0.3423, 0.7981, 0.6254], ["O", 0.1162, 0.4006, 0.5706], ["O", 0.9044, 0.7107, 0.734], ["O", 0.8243, 0.5303, 0.9527], ["Al", 0.6584, 0.6558, 0.675], ["O", 0.4202, 0.6837, 0.9739], ["Al", 0.9928, 0.6164, 0.6869], ["Al", 0.9423, 0.0857, 0.7714], ["O", 0.5944, 0.3028, 0.732], ["O", 0.3834, 0.9787, 0.8593], ["O", 0.8868, 0.162, 0.8238], ["O", 0.6186, 0.0943, 0.5534], ["O", 0.07, 0.1798, 0.6519], ["O", 0.8058, 0.3655, 0.5832], ["Al", 0.1858, 0.5186, 0.6075], ["O", 0.1265, 0.9942, 0.897], ["O", 0.3033, 0.4365, 0.6451], ["O", 0.6144, 0.8482, 0.7763], ["O", 0.0667, 0.1948, 0.7435], ["N", 0.1491, 0.5471, 0.9619], ["Al", 0.8878, 0.8117, 0.5087], ["O", 0.1758, 0.0631, 0.4656], ["O", 0.0432, 0.8457, 0.9732], ["O", 0.3378, 0.1096, 0.6131], ["O", 0.3851, 0.2528, 0.795], ["O", 0.0974, 0.6767, 0.8129], ["O", 0.9589, 0.4719, 0.8678], ["Al", 0.9891, 0.0567, 0.6156], ["Al", 0.7572, 0.1032, 0.8626], ["Al", 0.7442, 0.4368, 0.6341], ["O", 0.9629, 0.9592, 0.4896], ["Al", 0.4663, 0.3906, 0.6178], ["O", 0.3093, 0.2454, 0.7045], ["Al", 0.8025, 0.953, 0.6795], ["Al", 0.4493, 0.1906, 0.7406], ["Al", 0.2869, 0.9301, 0.9071], ["Al", 0.3316, 0.5891, 0.921], ["Al", 0.656, 0.4358, 0.7659]]}, "definitions": "The barrier for holes is the channel's valence edge less the insulator's, and that for electrons is the insulator's conduction edge less the channel's. By our own rule, the glass's valence edge passes over one filled level for every 20 anions, which in oxides usually puts it 0.2 to 0.7 eV under the highest, and with nitrogen can put it further. Its conduction edge passes over up to as many empty levels that are spread over fewer than ten atoms.", "run_times": ["r²SCAN and HSE06 on the channel's crystal in our DFT code (8 atoms): 9 s on 16 vCPUs (AMD EPYC).", "melt, quench and vibrations of the glass with PET-MAD, 6 runs (124 atoms): 1,336 to 3,092 s each on 4 vCPUs (AMD EPYC, Intel Xeon).", "r²SCAN relaxation of the glass in our DFT code, 6 runs (124 atoms): 96 to 401 s each on 16 vCPUs (AMD EPYC, Intel Xeon).", "levels of the glass in our DFT code, once with HSE06 and twice with dielectric-dependent PBE0, 6 runs (124 atoms): 102 to 258 s each on 16 vCPUs (AMD EPYC, Intel Xeon).", "melt and quench of the insulator on the channel with PET-MAD, 10 runs (251 atoms): 717 to 2,773 s each on 16 vCPUs (AMD EPYC, Intel Xeon).", "r²SCAN relaxation of the stack in our DFT code, 10 runs (251 atoms): 54 to 214 s each on 16 vCPUs (AMD EPYC, Intel Xeon)."]}